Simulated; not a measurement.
{"material": "amorphous SiO₂/largely crystalline HfO₂ with an oxide layer of 75% Na and 25% Li", "family": "dipole layers between amorphous silica and largely crystalline hafnia", "design": {"dopant": "Li", "codopant": "Na", "share": 75}, "added_cations_1e14_per_cm2": {"Li": 1.81, "Na": 5.44}, "method": "Learned potentials made this structure. NEP89 quenched the two films, and PET-MAD relaxed them, and then, with every mass set to 25 u, melted the middle of the stack at 5000 K, held it at 3200 K for 4.5 ps, cooled it to 1400 K in 9 ps and then to 100 K, and relaxed it. r²SCAN at 500 eV (PAW, Γ point, dipole correction) then relaxed it for up to 12 steps, towards 0.12 eV/Å. Atoms tagged 0 stayed where the potentials put them, and those tagged 2 moved as one body. The undoped stacks' and crystalline oxides' values were calculated beforehand in the DFT code, with the same PAW files. A threshold shift is the vacuum step of a blank, which is the same stack with a layer of HfO₂, less this stack's.", "check_against_measurements": "This method missed its check: for six elements, differences between mean shifts were 0.32 V off, where 0.25 was allowed and predicting no change gives 0.44. That supports a large change's direction, and not its size. The other quantities are unchecked. No measured shift was compared for Li. No measured shift was compared for Na.", "limits": "There is no silicon channel, gate metal or fixed charge, and the layer was put at the interface by hand. The potentials have no explicit long-range electrostatics. PET-MAD's energies favour large dipoles more than r²SCAN's do, so it probably exaggerates differences between layers. The slab's free faces can set its gap. The melt's height is fixed by an assumed volume for each oxide, which the added thickness mostly repeats.", "note": "This is one small glass. Its step scatters from glass to glass by 0.6 to 1.2 V, depending on the layer, so only the mean of many is a prediction. A state's shares are as the DFT code divides it among the atoms, and another division would give other shares.", "zero_of_the_shifts": "The blank only adds HfO₂ to HfO₂, which should shift nothing, yet its vacuum step lies 0.26 ± 0.05 V from that of the stack with no layer, for an unknown cause. So the zero of these shifts is unsure by about that much, and those from the blank were mostly more negative than the measured ones.", "threshold_shift_of_all_cells_V": {"mean": -1.454, "standard_error": 0.088, "cells": 125, "mean_from_the_stack_with_no_layer": -1.189}, "r2SCAN": {"vacuum_step_hafnia_less_silica_eV": -0.73, "slab_gap_eV": 3.826, "highest_filled_state_shares": {"O": 0.94, "Si": 0.05, "Hf": 0.0, "Na": 0.01, "Li": 0.0}, "lowest_empty_state_shares": {"O": 0.54, "Si": 0.07, "Hf": 0.3, "Na": 0.08, "Li": 0.01}, "threshold_shift_V": -0.732, "largest_force_left_eV_per_angstrom": 0.058, "dopants": {"Li": {"effective_coordination_number": 4.45, "oxygen_bond_angstrom": 2.041, "share_of_its_oxygens_on_Si": 0.3, "share_of_its_oxygens_on_Hf": 0.9}, "Na": {"effective_coordination_number": 4.08, "oxygen_bond_angstrom": 2.352, "share_of_its_oxygens_on_Si": 0.77, "share_of_its_oxygens_on_Hf": 0.45}}, "Si_O_Si_bridges": 42, "oxygens_on_one_Si": 12, "O_O_bonds": 0}, "structure_from_the_learned_potentials": {"cell_angstrom": [10.5, 10.5, 28.0], "elements": "O Si O O O O O O O O O O O Si Si Si O O Si Si O O O O Si Si O Si Si O Si O Si O O O O Si O Si Si O O O Si O O O O O Si O O O O O O O Si O Si O Si O O Si Si Si Si O O O Hf O O Hf Hf O O O O O O O O O O O O Hf O O O Hf O Hf O O O O O O Hf O Hf O O Hf Hf Hf O O Hf O O O Hf Hf O O O O Hf O Hf Hf O Hf O Hf O Hf O O Hf Hf O O O Hf O O O Hf Na Na Na O O Na Na Li O Na Li O", "tags": "011001110001000011001101111100011001001110000010100101100001111000110011111211222221112122211112112122211122112122221122112121221122211222111212111111111111", "positions_angstrom": [[9.02, 7.674, 6.055], [4.951, 9.68, 13.39], [3.259, 7.408, 10.722], [6.569, 7.898, 8.665], [5.704, 0.952, 7.707], [0.82, 9.149, 14.665], [3.353, 9.586, 13.989], [2.739, 1.586, 9.833], [7.184, 9.766, 6.117], [5.627, 4.313, 5.489], [6.888, 3.154, 7.374], [2.855, 4.174, 9.875], [9.786, 10.264, 6.015], [10.114, 6.482, 6.393], [3.222, 9.884, 6.335], [6.782, 3.162, 5.746], [0.662, 0.517, 13.103], [6.069, 9.632, 14.525], [4.653, 4.762, 6.755], [9.652, 3.538, 6.03], [5.663, 6.309, 10.475], [9.983, 8.577, 12.46], [3.261, 10.345, 7.887], [5.325, 2.625, 9.741], [4.657, 7.144, 11.487], [2.01, 7.841, 9.759], [0.711, 7.229, 10.541], [9.767, 7.443, 11.317], [9.175, 4.836, 8.652], [6.327, 1.685, 5.255], [5.993, 0.391, 6.183], [0.233, 3.758, 12.326], [10.229, 9.781, 13.49], [0.166, 2.249, 5.888], [3.303, 5.57, 6.33], [9.378, 6.022, 12.002], [5.41, 5.811, 7.721], [2.508, 6.942, 6.747], [7.199, 10.138, 10.185], [4.316, 2.127, 13.124], [7.713, 8.904, 9.398], [2.224, 7.022, 8.34], [3.272, 8.268, 6.255], [9.987, 6.098, 7.985], [8.67, 9.215, 6.546], [1.891, 0.118, 5.714], [8.597, 7.856, 10.328], [4.352, 3.371, 7.591], [4.968, 0.684, 12.732], [10.084, 5.055, 5.583], [0.534, 0.724, 6.417], [9.773, 4.342, 10.039], [1.067, 7.062, 6.036], [1.862, 9.476, 9.763], [4.099, 5.807, 15.545], [8.748, 9.251, 8.167], [8.274, 3.358, 5.174], [9.363, 3.619, 7.613], [5.638, 2.512, 8.18], [4.161, 2.97, 11.775], [9.422, 4.386, 11.695], [0.252, 8.803, 18.962], [3.45, 5.932, 14.069], [4.597, 10.316, 5.615], [0.81, 0.624, 8.047], [6.348, 6.304, 8.921], [3.72, 2.928, 10.222], [2.33, 8.491, 14.683], [2.168, 0.381, 8.937], [7.698, 5.417, 8.916], [8.097, 3.565, 12.024], [4.448, 6.088, 12.754], [7.481, 7.399, 17.745], [3.658, 1.44, 15.953], [0.275, 0.926, 19.03], [2.03, 0.629, 22.394], [1.982, 10.086, 18.692], [8.881, 10.357, 14.178], [3.779, 7.028, 22.825], [3.779, 9.835, 22.766], [7.278, 9.837, 22.774], [7.281, 1.778, 22.824], [3.78, 4.586, 22.771], [7.537, 8.799, 19.152], [9.242, 6.412, 18.145], [5.582, 7.883, 17.356], [9.02, 4.632, 20.818], [2.635, 4.562, 13.975], [9.029, 7.354, 21.01], [9.029, 0.632, 22.396], [5.528, 9.88, 20.812], [9.032, 0.675, 17.051], [2.367, 7.134, 13.845], [3.701, 7.21, 17.506], [3.691, 0.527, 18.803], [2.03, 5.88, 22.398], [6.268, 0.391, 17.183], [2.655, 8.41, 16.224], [9.019, 9.881, 20.812], [8.419, 8.583, 16.461], [7.278, 4.588, 22.779], [5.529, 4.632, 20.817], [5.531, 0.631, 22.397], [2.826, 2.071, 13.747], [5.551, 4.384, 18.725], [6.956, 5.47, 17.874], [3.78, 1.776, 22.824], [0.28, 3.217, 21.298], [4.743, 1.536, 17.573], [2.204, 4.559, 18.653], [2.027, 4.628, 20.815], [9.242, 3.484, 16.984], [3.782, 8.466, 21.295], [2.03, 2.101, 21.006], [5.53, 7.353, 21.012], [2.027, 9.877, 20.811], [0.198, 2.192, 17.281], [8.858, 4.541, 18.561], [0.278, 9.836, 22.763], [0.281, 7.028, 22.824], [5.147, 3.053, 14.14], [0.536, 2.215, 15.226], [0.28, 8.465, 21.294], [3.361, 8.495, 19.009], [7.28, 3.222, 21.301], [9.275, 10.087, 18.748], [7.281, 7.03, 22.826], [3.78, 3.217, 21.298], [0.316, 3.663, 19.05], [1.791, 0.785, 14.92], [0.282, 1.777, 22.823], [9.028, 5.882, 22.401], [5.532, 2.104, 21.012], [7.255, 3.314, 19.222], [7.601, 10.209, 15.781], [5.531, 5.881, 22.402], [9.03, 2.105, 21.01], [0.279, 4.586, 22.769], [1.876, 6.162, 17.64], [3.628, 3.522, 15.52], [3.854, 3.196, 19.179], [2.03, 7.351, 21.008], [4.064, 5.709, 18.78], [7.279, 8.47, 21.298], [0.929, 3.034, 9.515], [0.26, 7.491, 16.959], [9.405, 2.215, 13.585], [5.103, 8.53, 12.23], [5.095, 3.473, 16.939], [6.967, 1.507, 11.15], [6.157, 4.503, 12.463], [1.319, 3.299, 13.624], [1.425, 0.351, 16.873], [1.855, 5.259, 11.567], [5.478, 9.446, 18.778], [2.105, 3.383, 17.004]]}, "structure_after_r2SCAN": {"cell_angstrom": [10.5, 10.5, 28.0], "elements": "O Si O O O O O O O O O O O Si Si Si O O Si Si O O O O Si Si O Si Si O Si O Si O O O O Si O Si Si O O O Si O O O O O Si O O O O O O O Si O Si O Si O O Si Si Si Si O O O Hf O O Hf Hf O O O O O O O O O O O O Hf O O O Hf O Hf O O O O O O Hf O Hf O O Hf Hf Hf O O Hf O O O Hf Hf O O O O Hf O Hf Hf O Hf O Hf O Hf O O Hf Hf O O O Hf O O O Hf Na Na Na O O Na Na Li O Na Li O", "tags": "011001110001000011001101111100011001001110000010100101100001111000110011111211222221112122211112112122211122112122221122112121221122211222111212111111111111", "positions_angstrom": [[9.02, 7.674, 6.055], [5.032, 9.345, 13.509], [3.244, 7.35, 10.752], [6.569, 7.898, 8.665], [5.704, 0.952, 7.707], [0.904, 8.881, 14.693], [3.474, 9.197, 14.18], [2.778, 1.548, 9.849], [7.184, 9.766, 6.117], [5.627, 4.313, 5.489], [6.888, 3.154, 7.374], [2.926, 4.114, 10.136], [9.786, 10.264, 6.015], [10.114, 6.482, 6.393], [3.222, 9.884, 6.335], [6.782, 3.162, 5.746], [0.78, 0.241, 13.087], [6.203, 9.258, 14.577], [4.653, 4.762, 6.755], [9.652, 3.538, 6.03], [5.648, 6.225, 10.444], [9.969, 8.388, 12.506], [3.261, 10.345, 7.887], [5.374, 2.638, 9.736], [4.625, 6.953, 11.491], [2.016, 7.817, 9.769], [0.714, 7.179, 10.528], [9.766, 7.335, 11.302], [9.175, 4.836, 8.652], [6.327, 1.685, 5.255], [5.993, 0.391, 6.183], [0.26, 3.609, 12.272], [10.315, 9.556, 13.534], [0.166, 2.249, 5.888], [3.303, 5.57, 6.33], [9.414, 5.905, 11.994], [5.41, 5.811, 7.721], [2.508, 6.942, 6.747], [7.233, 10.081, 10.23], [4.399, 1.796, 13.164], [7.734, 8.867, 9.407], [2.224, 7.022, 8.34], [3.272, 8.268, 6.255], [9.987, 6.098, 7.985], [8.67, 9.215, 6.546], [1.891, 0.118, 5.714], [8.608, 7.779, 10.311], [4.352, 3.371, 7.591], [4.999, 0.331, 12.838], [10.084, 5.055, 5.583], [0.534, 0.724, 6.417], [9.743, 4.279, 10.034], [1.067, 7.062, 6.036], [1.874, 9.453, 9.759], [4.238, 5.47, 15.499], [8.748, 9.251, 8.167], [8.274, 3.358, 5.174], [9.363, 3.619, 7.613], [5.638, 2.512, 8.18], [4.329, 2.619, 11.807], [9.427, 4.274, 11.691], [0.406, 8.212, 18.91], [3.477, 5.617, 14.08], [4.597, 10.316, 5.615], [0.81, 0.624, 8.047], [6.348, 6.304, 8.921], [3.793, 2.837, 10.31], [2.374, 8.161, 14.84], [2.168, 0.381, 8.937], [7.698, 5.417, 8.916], [8.116, 3.454, 12.064], [4.368, 5.824, 12.693], [7.595, 6.9, 17.68], [3.812, 1.042, 15.853], [0.442, 0.317, 19.047], [2.178, 0.016, 22.372], [2.12, 9.502, 18.63], [8.996, 10.152, 14.255], [3.927, 6.415, 22.804], [3.927, 9.222, 22.745], [7.426, 9.224, 22.752], [7.429, 1.166, 22.803], [3.928, 3.973, 22.75], [7.676, 8.212, 19.137], [9.358, 5.888, 18.06], [5.693, 7.37, 17.286], [9.167, 4.019, 20.796], [2.669, 4.251, 14.01], [9.176, 6.741, 20.989], [9.176, 0.019, 22.375], [5.676, 9.267, 20.791], [9.162, 0.217, 17.131], [2.37, 6.814, 13.975], [3.828, 6.678, 17.521], [3.847, -0.084, 18.699], [2.178, 5.267, 22.377], [6.389, -0.015, 17.201], [2.617, 7.978, 16.402], [9.166, 9.268, 20.791], [8.553, 8.174, 16.473], [7.425, 3.975, 22.758], [5.676, 4.019, 20.796], [5.678, 0.018, 22.376], [2.891, 1.801, 13.738], [5.7, 3.849, 18.722], [7.081, 4.98, 17.936], [3.927, 1.163, 22.802], [0.428, 2.604, 21.277], [4.81, 1.084, 17.531], [2.354, 4.004, 18.643], [2.175, 4.015, 20.794], [9.33, 2.996, 16.979], [3.929, 7.853, 21.274], [2.178, 1.488, 20.985], [5.678, 6.74, 20.991], [2.175, 9.264, 20.789], [0.267, 1.671, 17.321], [8.968, 4.037, 18.557], [0.425, 9.223, 22.742], [0.428, 6.415, 22.802], [5.254, 2.732, 14.15], [0.595, 1.842, 15.259], [0.428, 7.852, 21.273], [3.522, 7.916, 19.04], [7.427, 2.609, 21.28], [9.426, 9.496, 18.748], [7.429, 6.417, 22.805], [3.928, 2.604, 21.276], [0.448, 3.088, 19.021], [1.901, 0.48, 14.927], [0.429, 1.164, 22.802], [9.176, 5.269, 22.38], [5.68, 1.491, 20.991], [7.384, 2.761, 19.2], [7.736, 9.818, 15.833], [5.678, 5.268, 22.38], [9.178, 1.492, 20.988], [0.426, 3.973, 22.748], [2.03, 5.573, 17.581], [3.734, 3.177, 15.528], [4.017, 2.598, 19.139], [2.177, 6.738, 20.987], [4.19, 5.165, 18.78], [7.427, 7.858, 21.277], [0.941, 2.914, 10.075], [0.406, 6.883, 16.932], [9.407, 2.022, 13.674], [5.162, 8.241, 12.316], [5.206, 3.05, 16.91], [6.986, 1.473, 11.134], [6.169, 4.288, 12.634], [1.372, 3.01, 13.561], [1.592, -0.041, 16.86], [1.822, 5.286, 11.688], [5.53, 8.993, 18.772], [2.283, 2.868, 16.991]]}, "run_times": ["melt and quench of 2 cells with the learned potential PET-MAD, 64 runs (156 atoms): 2,071 to 7,393 s each on 4 vCPUs (AMD EPYC, Intel Xeon).", "r²SCAN relaxation, 126 runs (156 atoms): 105 to 1,042 s each on 16 vCPUs (AMD EPYC, Intel Xeon).", "HSE06 single point, 4 runs (156 atoms): 309 to 415 s each on 16 vCPUs (AMD EPYC)."]}